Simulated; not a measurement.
{"formula": "Pu4PI5", "space_group": "C2/m", "property": "magnetic ground state among collinear orders", "method": {"name": "r²SCAN+U (U = 1 eV on Pu)", "program": "dft", "known_error": "Our tests don't give its error for the magnetic order of a compound of Np or Pu, and it can choose the wrong order, or give one to a crystal that really has none."}, "notes": ["The moments are spins alone, and a site's is that within a sphere whose radius is about 0.4 of its atom's shortest bond.", "A label such as Pu1 counts that element's sites, in the structure's order.", "The values with spin–orbit coupling rest on a further run, with no atom moved and the spins started along c. All the others leave it out. A small change in an actinide's spin doesn't show that the coupling matters little.", "The moments on plutonium are the spins alone, without the orbital moment, which opposes the spin and is usually as large or larger. The real moments on plutonium, and their order, may be quite different, and in many such metals they vanish. With five 5f electrons plutonium's real moment is about 1 μB at most, and with six it is zero, so a larger spin here doesn't mean a larger real moment."], "caution": "Some of these results are doubtful; see the notes after them.", "values": {"magnetic_order": "antiferromagnetic", "kind_of_order_is_decided_in_this_method": true, "net_moment_μB_per_formula_unit": 0.0, "site_moments_μB": {"Pu1": [5.35, -5.35], "Pu2": [5.23, -5.23], "P": [0.14, -0.14], "I3": [0.03, -0.03]}, "with_spin_orbit": {"sizes_of_spin_moments_μB": {"Pu": {"from": 5.03, "to": 5.15}}}, "without_it_on_the_same_k_points": {"sizes_of_spin_moments_μB": {"Pu": {"from": 5.23, "to": 5.35}}}, "list_of_orders": [{"order": "the ground state's order (spins opposed in none of the Pu2–Pu2 pairs at 3.82 Å, none of the Pu1–Pu2 pairs at 4.07 Å, none of the Pu1–Pu1 pairs at 4.87 Å, all of the Pu2–Pu2 pairs at 5.11 Å, none of the Pu1–Pu2 pairs at 6.63 Å and all of the Pu2–Pu2 pairs at 6.71 Å)", "energy_meV_per_magnetic_atom": -4.1}, {"order": "spins opposed in none of the Pu2–Pu2 pairs at 3.82 Å, none of the Pu1–Pu2 pairs at 4.07 Å, all of the Pu1–Pu1 pairs at 4.87 Å, all of the Pu2–Pu2 pairs at 5.11 Å, all of the Pu1–Pu2 pairs at 6.63 Å and all of the Pu2–Pu2 pairs at 6.71 Å", "energy_meV_per_magnetic_atom": -1.5}, {"order": "parallel spins", "energy_meV_per_magnetic_atom": 0}]}, "structure": {"cell": {"a": 19.465, "b": 4.345, "c": 8.908, "beta": 103.02}, "sites": [["Pu", "4i", 0.1507, 0, 0.074], ["Pu", "4i", 0.4998, 0, 0.2143], ["P", "2a", 0, 0, 0], ["I", "2c", 0, 0, 0.5], ["I", "4i", 0.3288, 0, 0.182], ["I", "4i", 0.3328, 0, 0.6574]], "relaxed_in": "r²SCAN+U (U = 1 eV on Pu)", "starting_structure": "a calculated one from the Alexandria database"}, "ground_state": {"method": "r²SCAN+U", "program": "dft", "energy_above_hull_meV_per_atom": 0}, "notes_on_the_results": {"notes": ["By their coarse meshes of k-points, the list's energies can be several meV off.", "By learned potentials' estimate, a mixture with Pu₃PI₃ (structure by analogy, space group I4_132), which is not calculated here, lies about 6 meV per atom below the lowest calculated mixture of competing phases. That is too little for an estimate to count, so the energy above the hull may be too low. The estimate rests on a structure that a learned potential relaxed, and DFT didn't.", "The lowest calculated mixture of competing phases rests on the fitted energy of Pu, with which that metal's compounds can be off by 1 eV for each of its atoms. Alloys and other metal-rich compounds of Pu are left out in r²SCAN+U, and one of them might lower the mixture.", "Spins are parallel out to 4.87 Å, and opposed in all of the Pu2–Pu2 pairs at 5.09 Å and in none of the Pu1–Pu1 pairs at 5.72 Å. The pairs that I bridges at over 140° are Pu–I–Pu at 6.63 Å (169°), all parallel; and Pu–I–Pu at 6.69 Å (180°), all opposed.", "This is the lowest state found from 26 collinear starts. The list's distances and energies, per Pu, are from rougher runs with fewer k-points, on the structure relaxed from parallel spins. With the two compared states relaxed and with the full k-points, this state lies 4.5 meV per Pu below parallel spins. The list leaves out further states, from +3.4 up.", "The electrons with a U may settle in several states, and this is the lowest that a search found in this cell.", "The crystal comes out as a metal with its U, which suits insulators: a U favours moments, and an order of charges or orbitals that would open a gap can be missed.", "Spin–orbit coupling takes the ground state's density of states at the Fermi level from 0.87 to 1.06 per eV per atom. So large a change may come from a sharp peak, and is then unreliable."]}}